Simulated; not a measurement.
{"material": "monolayer Bi₂Te₃ on Re(0001)", "family": "contacts to monolayer semiconductors", "design": {"channel": "Bi2Te3", "contact": "Re", "face": null}, "system": "monolayer Bi₂Te₃ on Re(0001)", "channel": "Bi₂Te₃", "contact": "Re", "contact_structure": "hcp", "contact_face": "(0001)", "method": "One unstrained sheet on a slab of the contact, relaxed in r²SCAN+rVV10 by our DFT code, with 0.1 eV of Gaussian smearing, from a structure that the learned potential PET-MAD had chosen and relaxed. The Fermi level and the electrostatic potential are from r²SCAN+rVV10 single points in our DFT code. The work of separation is from r²SCAN+rVV10 single points on the whole and its two parts, in our DFT code. The free sheet's HSE06 band edges, from our DFT code, with spin–orbit shifts from HSE06 runs with and without the coupling in our DFT code, are placed by the electrostatic potential at the sheet's innermost atoms. The values are the cells' weighted mean. The check against measurements used spin–orbit shifts from r²SCAN+rVV10 in VASP, and wasn't repeated with the shifts that are used here.", "check_against_measurements": {"summary": "Against published spectra of 18 monolayers on clean conductors (such as those of Bruix et al.), hole barriers were 0.20 eV off (root mean square, and 0.64 at worst), and the change from one channel to another 0.13 eV off, while three monolayer transistors' electron barriers (Xing et al. and Liu et al.) were 0.16 to 0.63 eV under the calculated ones. The change from one contact to another is much less sure: in those spectra it was 0.23 eV off, no better than predicting no change (0.20), and in devices, mostly of thicker flakes that were calculated as one sheet, it was 0.34 eV off against 0.42, a gain that rests on one laboratory's series, with only 5 of 14 large calculated changes measured at half their size or more. One more measured contact gave no result, as its relaxation didn't settle. A later comparison, with one spectrum each of MoSSe, WSSe, PtTe₂, phosphorene, arsenene and PbI₂ (such as that of Sakano et al.), was worse: their hole barriers were 0.38 eV off (0.73 for phosphorene), and a change of channel 0.41 eV, against 0.73 for predicting none. Beyond those, only the dichalcogenides of Mo and W, PtSe₂, InSe and GaSe were compared. The other properties, the metallic compounds and most of the other contacts weren't.", "properties": {"electron barrier": {"bar": "missed, with an error of 0.23 eV in a change of contact in spectra, against 0.20 for predicting no change, though it met the bar in devices and, over all the spectra, for a change of channel", "least_change_taken_as_resolved": "0.45 eV"}, "hole barrier": {"bar": "missed, with an error of 0.23 eV in a change of contact in spectra, against 0.20 for predicting no change, though it met the bar in devices and, over all the spectra, for a change of channel", "least_change_taken_as_resolved": "0.45 eV"}}, "failed": {"a barrier's change between two contacts, against spectra": "an error in a change of 0.23 eV, against a bar of 0.40 and 0.20 for predicting no change, though it beat that against devices"}}, "limits": "This is an ideal, clean and static contact to an undoped sheet, unlike a metal that is evaporated straight onto one. The free sheet's edges are moved rigidly, which leaves out the contact's screening of the gap and the mixing of their states. Barriers read from transistors can be far lower. Only pure Fe, Co and Ni have spin, and no charge density wave is looked for, though a contact's free top layer can relax into one. The sheet can shift one thin slab's work function by up to about 0.3 eV.", "caution": "Some of these results are doubtful; see the notes after them.", "definitions": "The electron barrier is the sheet's conduction edge less the Fermi level, and the hole barrier the Fermi level less its valence edge. The spacing is between the two facing planes of atoms. The work of separation parts the two without letting either relax.", "free_sheet": {"structure": "quintuple layer", "lattice_A": [4.372, 4.372], "ionisation_energy_eV": 5.577, "electron_affinity_eV": 5.139}, "values": {"electron_barrier_eV": -0.914, "hole_barrier_eV": 1.352, "work_function_of_slab_underside_eV": 4.882, "vacuum_level_change_on_adding_sheet_eV": -0.506, "rigid_work_of_separation_J_per_m2": 1.698, "spacing_between_outer_planes_A": 2.411}, "cells": [{"contact_thickness": "4 planes", "contact_strains": [0.0402, 0.0402], "area_A2": 49.66, "weight": 0.5, "values": {"electron_barrier_eV": -0.904, "hole_barrier_eV": 1.341, "work_function_of_slab_underside_eV": 4.926, "vacuum_level_change_on_adding_sheet_eV": -0.541, "rigid_work_of_separation_J_per_m2": 1.712, "spacing_between_outer_planes_A": 2.416}, "largest_force_eV_per_A": 0.028, "structure_from_learned_potential": {"cell_A": [[-0.0, 7.573, 0.0], [-6.558, -3.786, 0.0], [0.0, 0.0, 30.45]], "symbols": ["Bi", "Bi", "Te", "Te", "Te", "Bi", "Bi", "Te", "Te", "Te", "Bi", "Bi", "Te", "Te", "Te", "Re", "Re", "Re", "Re", "Re", "Re", "Re", "Re", "Re", "Re", "Re", "Re", "Re", "Re", "Re", "Re", "Re", "Re", "Re", "Re", "Re", "Re", "Re", "Re", "Re", "Re", "Re", "Re"], "positions_A": [[-4.683, 5.97, 21.701], [-4.685, 8.518, 17.605], [-2.556, 7.188, 19.574], [-4.688, 5.974, 16.011], [-4.692, 8.514, 23.45], [-0.309, 5.964, 21.739], [-0.333, 8.469, 17.589], [1.871, 7.301, 19.582], [-0.312, 5.954, 15.63], [-0.327, 8.477, 23.447], [-2.496, 9.747, 21.746], [-2.483, 12.256, 17.587], [-0.254, 10.983, 19.577], [-2.498, 9.736, 15.588], [-2.479, 12.27, 23.442], [0.01, -0.012, 13.32], [-0.905, 2.699, 13.33], [-2.833, 0.518, 13.331], [-4.683, -1.62, 13.345], [-1.865, 5.421, 13.322], [-3.755, 3.277, 13.33], [-5.636, 1.081, 13.322], [-1.562, -0.541, 11.282], [-2.498, 2.164, 11.282], [-4.372, 0.0, 11.282], [-6.246, -2.164, 11.282], [-3.435, 4.868, 11.282], [-5.309, 2.704, 11.282], [-0.625, 4.327, 11.282], [0.0, 0.0, 9.01], [-0.937, 2.704, 9.01], [-2.811, 0.541, 9.01], [-4.684, -1.623, 9.01], [-1.874, 5.409, 9.01], [-3.748, 3.245, 9.01], [-5.621, 1.082, 9.01], [-1.562, -0.541, 7.0], [-2.498, 2.164, 7.0], [-4.372, 0.0, 7.0], [-6.246, -2.164, 7.0], [-3.435, 4.868, 7.0], [-5.309, 2.704, 7.0], [-0.625, 4.327, 7.0]]}, "structure_after_dft": {"cell_A": [[-0.0, 7.573, 0.0], [-6.558, -3.786, 0.0], [0.0, 0.0, 30.45]], "symbols": ["Bi", "Bi", "Te", "Te", "Te", "Bi", "Bi", "Te", "Te", "Te", "Bi", "Bi", "Te", "Te", "Te", "Re", "Re", "Re", "Re", "Re", "Re", "Re", "Re", "Re", "Re", "Re", "Re", "Re", "Re", "Re", "Re", "Re", "Re", "Re", "Re", "Re", "Re", "Re", "Re", "Re", "Re", "Re", "Re"], "positions_A": [[-4.683, 5.96, 21.735], [-4.697, 8.523, 17.616], [-2.551, 7.19, 19.644], [-4.683, 5.958, 16.002], [-4.691, 8.505, 23.456], [-0.311, 5.96, 21.731], [-0.338, 8.447, 17.616], [1.873, 7.284, 19.641], [-0.31, 5.954, 15.604], [-0.327, 8.467, 23.455], [-2.497, 9.745, 21.737], [-2.453, 12.26, 17.614], [-0.257, 10.977, 19.643], [-2.498, 9.744, 15.609], [-2.475, 12.266, 23.455], [-0.003, -0.002, 13.322], [-0.92, 2.69, 13.318], [-2.831, 0.534, 13.318], [-4.684, -1.623, 13.332], [-1.87, 5.408, 13.322], [-3.743, 3.267, 13.318], [-5.622, 1.086, 13.322], [-1.562, -0.541, 11.286], [-2.498, 2.164, 11.286], [-4.372, 0.0, 11.286], [-6.246, -2.164, 11.286], [-3.435, 4.868, 11.286], [-5.309, 2.704, 11.286], [-0.625, 4.327, 11.286], [0.0, 0.0, 8.995], [-0.937, 2.704, 8.995], [-2.811, 0.541, 8.995], [-4.684, -1.623, 8.995], [-1.874, 5.409, 8.995], [-3.748, 3.245, 8.995], [-5.621, 1.082, 8.995], [-1.562, -0.541, 6.978], [-2.498, 2.164, 6.978], [-4.372, 0.0, 6.978], [-6.246, -2.164, 6.978], [-3.435, 4.868, 6.978], [-5.309, 2.704, 6.978], [-0.625, 4.327, 6.978]]}}, {"contact_thickness": "5 planes", "contact_strains": [0.0402, 0.0402], "area_A2": 49.66, "weight": 0.5, "values": {"electron_barrier_eV": -0.924, "hole_barrier_eV": 1.362, "work_function_of_slab_underside_eV": 4.838, "vacuum_level_change_on_adding_sheet_eV": -0.472, "rigid_work_of_separation_J_per_m2": 1.685, "spacing_between_outer_planes_A": 2.405}, "largest_force_eV_per_A": 0.027, "structure_from_learned_potential": {"cell_A": [[-0.0, 7.573, 0.0], [-6.558, -3.786, 0.0], [0.0, 0.0, 32.625]], "symbols": ["Bi", "Bi", "Te", "Te", "Te", "Bi", "Bi", "Te", "Te", "Te", "Bi", "Bi", "Te", "Te", "Te", "Re", "Re", "Re", "Re", "Re", "Re", "Re", "Re", "Re", "Re", "Re", "Re", "Re", "Re", "Re", "Re", "Re", "Re", "Re", "Re", "Re", "Re", "Re", "Re", "Re", "Re", "Re", "Re", "Re", "Re", "Re", "Re", "Re", "Re", "Re"], "positions_A": [[-7.803, 4.868, 23.915], [-7.832, 7.384, 19.766], [-5.62, 6.21, 21.754], [-7.805, 4.876, 17.801], [-7.821, 7.382, 25.62], [-3.43, 4.874, 23.921], [-3.41, 7.381, 19.763], [-1.184, 6.105, 21.758], [-3.438, 4.868, 17.755], [-3.411, 7.393, 25.625], [-5.616, 8.659, 23.878], [-5.621, 11.213, 19.774], [-3.493, 9.884, 21.752], [-5.621, 8.665, 18.191], [-5.624, 11.206, 25.622], [-0.016, -0.004, 15.5], [-0.925, 2.693, 15.498], [-2.803, 0.554, 15.501], [-4.695, -1.587, 15.509], [-1.837, 5.403, 15.51], [-3.774, 3.218, 15.51], [-5.62, 1.084, 15.526], [-1.562, -0.541, 13.44], [-2.498, 2.164, 13.44], [-4.372, 0.0, 13.44], [-6.246, -2.164, 13.44], [-3.435, 4.868, 13.44], [-5.309, 2.704, 13.44], [-0.625, 4.327, 13.44], [0.0, 0.0, 11.245], [-0.937, 2.704, 11.245], [-2.811, 0.541, 11.245], [-4.684, -1.623, 11.245], [-1.874, 5.409, 11.245], [-3.748, 3.245, 11.245], [-5.621, 1.082, 11.245], [-1.562, -0.541, 9.026], [-2.498, 2.164, 9.026], [-4.372, 0.0, 9.026], [-6.246, -2.164, 9.026], [-3.435, 4.868, 9.026], [-5.309, 2.704, 9.026], [-0.625, 4.327, 9.026], [0.0, 0.0, 7.0], [-0.937, 2.704, 7.0], [-2.811, 0.541, 7.0], [-4.684, -1.623, 7.0], [-1.874, 5.409, 7.0], [-3.748, 3.245, 7.0], [-5.621, 1.082, 7.0]]}, "structure_after_dft": {"cell_A": [[-0.0, 7.573, 0.0], [-6.558, -3.786, 0.0], [0.0, 0.0, 32.625]], "symbols": ["Bi", "Bi", "Te", "Te", "Te", "Bi", "Bi", "Te", "Te", "Te", "Bi", "Bi", "Te", "Te", "Te", "Re", "Re", "Re", "Re", "Re", "Re", "Re", "Re", "Re", "Re", "Re", "Re", "Re", "Re", "Re", "Re", "Re", "Re", "Re", "Re", "Re", "Re", "Re", "Re", "Re", "Re", "Re", "Re", "Re", "Re", "Re", "Re", "Re", "Re", "Re"], "positions_A": [[-7.805, 4.873, 23.903], [-7.847, 7.382, 19.792], [-5.627, 6.191, 21.809], [-7.806, 4.871, 17.779], [-7.82, 7.389, 25.622], [-3.433, 4.872, 23.894], [-3.4, 7.367, 19.791], [-1.195, 6.113, 21.81], [-3.435, 4.871, 17.759], [-3.418, 7.389, 25.621], [-5.619, 8.659, 23.915], [-5.611, 11.226, 19.792], [-3.478, 9.887, 21.81], [-5.619, 8.658, 18.186], [-5.619, 11.201, 25.621], [-0.008, -0.002, 15.503], [-0.931, 2.699, 15.503], [-2.808, 0.549, 15.503], [-4.682, -1.592, 15.497], [-1.848, 5.392, 15.497], [-3.774, 3.232, 15.497], [-5.621, 1.082, 15.517], [-1.562, -0.541, 13.436], [-2.498, 2.164, 13.436], [-4.372, 0.0, 13.436], [-6.246, -2.164, 13.436], [-3.435, 4.868, 13.436], [-5.309, 2.704, 13.436], [-0.625, 4.327, 13.436], [0.0, 0.0, 11.237], [-0.937, 2.704, 11.237], [-2.811, 0.541, 11.237], [-4.684, -1.623, 11.237], [-1.874, 5.409, 11.237], [-3.748, 3.245, 11.237], [-5.621, 1.082, 11.237], [-1.562, -0.541, 9.038], [-2.498, 2.164, 9.038], [-4.372, 0.0, 9.038], [-6.246, -2.164, 9.038], [-3.435, 4.868, 9.038], [-5.309, 2.704, 9.038], [-0.625, 4.327, 9.038], [0.0, 0.0, 6.989], [-0.937, 2.704, 6.989], [-2.811, 0.541, 6.989], [-4.684, -1.623, 6.989], [-1.874, 5.409, 6.989], [-3.748, 3.245, 6.989], [-5.621, 1.082, 6.989]]}}], "notes_on_the_results": {"notes": ["in the slab's own method the sheet's conduction edge lies at −0.13 eV from the Fermi level, so with 0.1 eV of smearing electrons enter that band and hold the Fermi level there; the electron barrier uses HSE06's edge with its spin–orbit shift, which lies at −0.79 eV from that one", "a negative electron barrier means that there is none, and its size is overstated, by up to 0.79 eV, since in the slab's own method, which has no spin–orbit coupling, that band begins to fill so much later", "the sheet is chemically bound, by over 1 J/m², so mixed states may lie in its gap, and the barriers only say where the free sheet's edges would lie"]}, "run_times": ["starting structure from the learned potential PET-MAD, 2 runs (43 to 50 atoms): 26 to 31 s each on 16 vCPUs (AMD EPYC).", "r²SCAN+rVV10 relaxation in our DFT code, 2 runs (43 to 50 atoms): 262 to 282 s each on 16 vCPUs (AMD EPYC, Intel Xeon).", "r²SCAN+rVV10 single point in our DFT code, 2 runs (43 to 50 atoms): 185 to 224 s each on 16 vCPUs (AMD EPYC, Intel Xeon).", "r²SCAN+rVV10 single points on the whole and its two parts in our DFT code, 2 runs (43 to 50 atoms): 160 to 284 s each on 16 vCPUs (AMD EPYC, Intel Xeon).", "HSE06 run on the free sheet of Bi₂Te₃ for its spin–orbit shifts, without the coupling, started from r²SCAN, in our DFT code (5 atoms): 61 s on 16 vCPUs (Intel Xeon).", "HSE06 run on the free sheet of Bi₂Te₃ for its spin–orbit shifts, with the coupling, started from r²SCAN, in our DFT code (5 atoms): 1,877 s on 16 vCPUs (Intel Xeon)."]}